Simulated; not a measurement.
{"formula": "Y2B3C2", "space_group": "Cmmm", "property": "orbital make-up of the electronic states", "method": {"name": "r²SCAN, with Löwdin's projections of the states", "program": "our DFT code", "known_error": "In our tests on 61 crystals, our DFT code and VASP agreed within 0.05 eV on a centre and 1 point on a share nine times in ten, but another choice of orbitals often changes a share by 10 to 60% of itself, and typically moves a centre by 0.1 eV, or by 0.3 for an early metal's d and 0.7 for a metal's p."}, "notes": ["Our DFT code projects the states on free atoms' orbitals, made orthogonal by Löwdin's method, and our own script averages over energy, so counts and shares are approximate.", "A shell's centre is the mean energy of the middle 80% of its filled states, over all its element's atoms, and its marks are the means around their 10% and 90% points. Its count includes its share of the bonds, so a formally empty shell has one too.", "Energies are from the Fermi level, and states are counted down to −17 eV. A shell may have gaps between its marks, so its centre is a mean and needn't be a level. Weight in a distant band can pull a mark far out, and the centre too.", "Densities of states are of both spins, and are converged to about 5%, except beside narrow peaks and in dips. Those at the Fermi level are averaged over about 0.1 eV, so beside a steep edge they take in its tail.", "The rest of the states lies in shells that aren't named, such as most elements' outer s, or in no orbital, as between the atoms. Most metals' empty p shells aren't projected on, so their neighbours' counts and shares take in part of that weight.", "The d shell of Y is wide enough to take in part of the neighbours' states, so its weight in the filled states and at the Fermi level can be too high."], "values": {"filled_shells": {"Y 4d": {"electrons_per_atom": 1.9, "centre_eV": -3.37, "lower_mark_eV": null, "upper_mark_eV": -0.4}, "B 2p": {"electrons_per_atom": 2.4, "centre_eV": -4.9, "lower_mark_eV": null, "upper_mark_eV": -1.4}, "C 2p": {"electrons_per_atom": 3.4, "centre_eV": -4.69, "lower_mark_eV": -9.1, "upper_mark_eV": -1.4}}, "states_at_the_fermi_level_per_eV_per_atom": 0.29, "mean_states_per_eV_per_atom_in_ranges_from_the_fermi_level": {"−1.5 to 0 eV": 0.26, "−0.3 to 0 eV": 0.28, "0 to 0.3 eV": 0.29, "0 to 1.5 eV": 0.16}, "shares_at_the_fermi_level_percent": {"Y 4d": 55, "B 2p": 25, "C 2p": 15, "the rest": 6}, "states_at_the_fermi_level_per_eV_per_atom_of_its_element": {"Y 4d": 0.56, "B 2p": 0.17, "C 2p": 0.15}}, "structure": {"cell": {"a": 3.394, "b": 13.7, "c": 3.643}, "sites": [["Y", "4i", 0, 0.1361, 0], ["B", "2c", 0.5, 0, 0.5], ["B", "4j", 0, 0.2829, 0.5], ["C", "4j", 0, 0.3953, 0.5]], "relaxed_in": "r²SCAN", "starting_structure": "a measured one from the Crystallography Open Database"}, "ground_state": {"method": "r²SCAN", "program": "our DFT code", "energy_above_hull_meV_per_atom": 3, "magnetic_order": "none"}, "notes_on_the_results": {"notes": ["Part of Y 4d lies far down, among the s bands, which pull its lower mark down to −10.9 eV, so that isn't given as a value.", "Part of B 2p lies far down, among the s bands, which pull its lower mark down to −11.2 eV, so that isn't given as a value.", "Within 1.5 eV of the Fermi level the density of states, per eV and atom and averaged over about 0.1 eV, is highest (0.30) at +0.05 eV. Within 1.5 eV of the Fermi level it is lowest (0.077) at +0.90 eV."]}, "run_times": {"this_property": ["Our DFT code, r²SCAN single point with density of states (7 atoms, 1,210 k-points, 7,200-point k-mesh for the density of states): 16 s on 16 vCPUs (Intel Xeon)."]}}